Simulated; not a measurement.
{"formula": "YRuPtSi2", "space_group": "I-4m2", "property": "Mössbauer parameters", "of": {"nucleus": "99Ru"}, "method": {"name": "r²SCAN", "program": "dft", "known_error": "In our tests its isomer shifts missed 11 measured ones by 0.06 mm/s on average, of a range of 1.9."}, "notes": ["The parameters are for atoms at rest. Velocities are for the γ ray of 89.4 keV. The coupling is eQVzz, for the excited level's tabulated quadrupole moment Q of +231 mb (Stone, IAEA, INDC(NDS)-0833, 2021).", "The isomer shift is against Ru metal, from the density at the nucleus by a straight line that is fitted to the measured shifts of 11 sites. Four of those are complex ions, which we calculated in salts of our own choice. We haven't compared this nucleus's calculated couplings with measured ones.", "Spin–orbit coupling is left out, which can move the gradients at and beside Pt. In our tests it moved some heavy elements' by next to nothing, and Bi's in Bi₂Se₃ by over half."], "values": {"sites": {"Ru": {"isomer_shift_mm_per_s": -0.4, "quadrupole_coupling_mm_per_s": -0.3, "Vzz_1e21_V_per_m2": -3.92, "asymmetry": 0, "Vzz_axis": "along c"}}}, "structure": {"cell": {"a": 4.066, "c": 9.998}, "sites": [["Y", "2a", 0, 0, 0], ["Ru", "2c", 0, 0.5, 0.25], ["Pt", "2d", 0, 0.5, 0.75], ["Si", "4e", 0, 0, 0.3787]], "relaxed_in": "r²SCAN", "starting_structure": "a guess, made by putting other elements into another crystal's structure, and relaxing or resizing it with learned potentials"}, "ground_state": {"method": "r²SCAN", "program": "dft", "energy_above_hull_meV_per_atom": 1, "magnetic_order": "none"}, "notes_on_the_results": {"notes": ["By Löwdin's projections, Ru's d orbitals hold 7.56 electrons, and dxy + dx²−y² − (dxz + dyz)/2 − dz² is −0.17, with z along the axis of Vzz. These counts move charge from anions to cations, so they compare only between sites with like neighbours, and to about 0.03 electron. A positive imbalance makes Vzz more positive, but uneven p orbitals, which aren't counted, often outweigh it."]}, "run_times": {"this_property": ["r²SCAN single point with electric field gradients, 2 runs (5 atoms): 22 s (2,304 k-points) and 30 s (4,800 k-points) on 4 vCPUs (AMD EPYC).", "r²SCAN single point (5 atoms, 1,125 k-points): 13 s on 4 vCPUs (AMD EPYC).", "Together these used 4.3 vCPU-minutes."]}}